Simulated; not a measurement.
{"material": "amorphous SiO₂/largely crystalline HfO₂ with an oxide layer of 50% Mo and 50% Ta", "family": "dipole layers between amorphous silica and largely crystalline hafnia", "design": {"dopant": "Mo", "codopant": "Ta", "share": 50}, "added_cations_1e14_per_cm2": {"Mo": 3.63, "Ta": 3.63}, "method": "Learned potentials made this structure. NEP89 quenched the two films, and PET-MAD relaxed them, and then, with every mass set to 25 u, melted the middle of the stack at 5000 K, held it at 3200 K for 4.5 ps, cooled it to 1400 K in 9 ps and then to 100 K, and relaxed it. r²SCAN in our DFT code at 500 eV (PAW, Γ point, dipole correction) then relaxed it for up to 12 steps, towards 0.12 eV/Å. Atoms tagged 0 stayed where the potentials put them, and those tagged 2 moved as one body. The undoped stacks' and crystalline oxides' values were calculated beforehand in our DFT code, with the same PAW files. A threshold shift is the vacuum step of a blank, which is the same stack with a layer of HfO₂, less this stack's. Each film's order is measured by the strongest Bragg peak of its outermost 12 cations, which is 1 in a perfect crystal. With only that many atoms, even a glass has a sizeable peak by chance. They are mostly atoms that are held during the melt, so either film can be less ordered nearer the layer. A cell counts only if a chain of bonds to oxygen joins the silica to the hafnia. By our own rule, a bond is within 1.25 times the sum of two covalent radii, or 3.1 Å for Ag, Cd, Hg, Tl, Pb, Bi and Po. This test wasn't applied to the blank's cells, or to those of the check against measurements.", "check_against_measurements": {"summary": "This method missed its check against measured shifts twice. At first, against the stack with no layer, only three of La, Al, Y, Mg and Sc had the right sign, where four were asked. The blank was brought in after that, and Ti, Ta, Sr and three lanthanides were tried, the last with Y standing in for them in the melt. Differences between layers were then 0.32 V off (root mean square), where 0.25 was allowed and predicting no change gives 0.44. Against the blank, ten of the 11 shifts were too negative, and two of the three measured as positive weren't reproduced. The most negative shift was about twice the largest reported for it, and for the four new elements with negative measured shifts, differences were no better than predicting none. So the check supports a large change's direction, and not its size. Most measured doses are unknown, and two values are inferred from abstracts. The other elements, and the gap, thickness and energy, are unchecked.", "properties": {"threshold shift": {"bar": "missed, with differences between layers 0.32 V off, where 0.25 was allowed and predicting no change gives 0.44, and two of three measured positive shifts not reproduced", "least_change_taken_as_resolved": "0.75 V"}}}, "limits": "There is no silicon channel, gate metal or fixed charge, and the layer was put at the interface by hand. The potentials have no explicit long-range electrostatics. PET-MAD's energies favour large dipoles more than r²SCAN's do, so it probably exaggerates differences between layers. The slab's free faces can set its gap. The melt's height is fixed by an assumed volume for each oxide, which the added thickness mostly repeats.", "zero_of_the_shifts": "The blank only adds HfO₂ to HfO₂, which should shift nothing, yet its vacuum step lies 0.26 ± 0.05 V from that of the stack with no layer, for an unknown cause. So the zero of these shifts is unsure by about that much, and those from the blank were mostly more negative than the measured ones.", "cells": 118, "threshold_shift_V": {"mean": -0.384, "standard_error": 0.077}, "added_thickness_angstrom": {"mean": 3.914, "standard_error": 0.025}, "slab_gap_r2SCAN_plus_HSE06_opening_eV": {"mean": 3.249, "standard_error": 0.059}, "energy_per_cation_from_crystalline_oxide_eV": {"mean": 0.056, "standard_error": 0.038}, "single_cells_shifts_V": [-1.38, -0.9, 0.08, -2.85, -1.44, -0.67, 0.08, 1.43, -2.62, 0.3, 0.57, -1.71, 0.61, 0.68, 1.34, -0.66, -0.89, 0.19, -1.01, -0.26, -0.27, -0.96, -1.04, -0.04, -0.71, -0.66, -1.02, -1.47, -0.4, -0.19, -0.59, 0.21, -0.24, -0.74, -0.69, 0.34, 0.25, -1.07, -0.31, -0.71, -0.89, -0.71, -1.58, 1.32, 0.17, 0.07, -0.38, 0.34, -0.57, -2.32, -0.6, -0.29, -2.68, 0.47, -1.1, 0.21, 0.43, -1.63, 0.4, 0.07, -0.39, -0.93, -1.13, -0.71, 0.98, -0.23, -0.15, -0.16, -0.57, 0.44, -1.12, 0.03, -1.56, -1.53, -1.27, -0.0, -0.37, -1.1, -0.44, -1.1, -0.23, -0.71, 1.16, -1.48, -0.94, 0.5, 0.69, -1.02, -0.69, -0.35, 0.21, -0.92, -0.13, -0.17, 0.02, 0.48, -0.95, 0.78, 0.36, -0.18, 0.81, -1.43, -0.22, -0.52, -0.17, -0.04, 0.8, -0.52, 0.36, 0.09, 0.95, -0.84, 0.17, -0.18, -0.94, 0.35, 0.9, -1.34], "report": "Means over 118 cells, each ± its standard error. Of its oxygens, 16% also bind Si and 42% Hf. Its depths have a standard deviation of 1.8 Å.\nTa: effective coordination number 5.0, with Ta–O bonds of 1.94 Å. Of its oxygens, 19% also bind Si and 55% Hf. Its depths have a standard deviation of 2.0 Å.\nAgainst the stack with no layer, Si–O–Si bridges change by +0.5 ± 0.2 a cell, and oxygens on just one Si by −0.8 ± 0.4. Against the blank, whose HfO₂ itself opens about two bridges, they change by +2.5 ± 0.2 and −4.9 ± 0.4.\nCells with an O–O bond: 1.\nIn 19 of the 118 cells in the mean, cutting 3 bonds or fewer would part the two films. The other 99 have a mean shift of −0.41 ± 0.08 V.\nThe outermost cations' strongest Bragg peak has a median of 1.00 in the hafnia and 0.58 in the silica.\nThickness added to the stack with no layer: +3.91 ± 0.02 Å. The melt was held 3.69 Å taller, by an assumed 50.9 Å³ for each added cation with its oxygen, so this thickness mostly repeats an input.\nGap of the whole slab: 3.25 ± 0.06 eV, against 5.10 in the blank. It is r²SCAN's mean of 2.21 eV, plus the 1.04 eV that HSE06 adds in 4 of the cells.\nIn r²SCAN the highest filled state lies 94% on O, with 45% in the two unmelted outer layers. In r²SCAN the lowest empty state lies 56% on Mo, 38% on O, with 1% in the two unmelted outer layers. A state's shares are as our DFT code divides it among the atoms, and another division would give other shares.\nEnergy to take in a cation from MoO₃ (space group 52, relaxed in r²SCAN in VASP) and Ta₂O₅ (space group 15, relaxed in r²SCAN in VASP): +0.06 ± 0.04 eV. It includes what the fast quench leaves in the glass.\nr²SCAN's root mean square force on the melted atoms was 0.22 eV/Å before it relaxed them. The largest force left in a cell has a median of 0.10 eV/Å, and is at most 5.37.", "run_times": ["melt and quench of 2 cells with the learned potential PET-MAD, 64 runs (174 atoms): 3,138 to 5,772 s each on 4 vCPUs (AMD EPYC, Intel Xeon).", "r²SCAN relaxation in our DFT code, 128 runs (174 atoms): 139 to 947 s each on 16 vCPUs (AMD EPYC, Intel Xeon).", "HSE06 single point in our DFT code, 4 runs (174 atoms): 534 to 1,585 s each on 16 vCPUs (AMD EPYC, Intel Xeon)."]}